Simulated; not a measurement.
{"formula": "Cs2Ce2US6", "space_group": "C2/m", "property": "band gap", "method": {"name": "HSE06, without phonons or spin–orbit coupling", "program": "dft", "known_error": "We have no test on such magnets, and in our tests on four magnetic dioxides of actinides HSE06 missed the measured gap by 0.3 eV on average."}, "notes": ["Spin–orbit coupling, which is left out, splits a partly filled f shell, and may change this gap markedly.", "Coordinates of k are in the reciprocal axes of the conventional cell.", "The remaining notes are on the crystal's structure and ground state.", "r²SCAN leaves the 4f electron of trivalent Ce at the Fermi level, which can make an insulator a metal. A partly filled 4f shell has several states in r²SCAN, and a calculation can end in one that is up to 0.1 eV per atom above the lowest.", "A partly filled 5f shell has several states in r²SCAN, and a calculation can end in one that is up to 0.1 eV per atom above the lowest, with another gap and another ranking of the magnetic orders.", "The ground state's moments on uranium are the spins alone, without the orbital moments that spin–orbit coupling brings. The real moments on uranium, and their order, may be quite different, or they may vanish.", "r²SCAN puts the filled 5f levels of uranium too high and the empty ones too low, so the real gap may be much wider than r²SCAN's.", "r²SCAN+rVV10 can choose the wrong magnetic order, or give one to a crystal that really has none."], "caution": "The crystal's structure or ground state is in some doubt; see the notes after the results.", "structure": {"cell": {"a": 7.242, "b": 12.507, "c": 8.483, "beta": 106.92}, "sites": [["Cs", "4g", 0, 0.17, 0], ["Ce", "4h", 0, 0.3337, 0.5], ["U", "2c", 0, 0, 0.5], ["S", "4i", 0.255, 0, 0.3201], ["S", "8j", 0.2203, 0.161, 0.6801]], "relaxed_in": "r²SCAN+rVV10", "starting_structure": "a calculated one from the Alexandria database"}, "values": {"band_gap_eV": 2.67, "gap_type": "direct", "valence_top_at": "zone-boundary point k = (0.5, 0.5, −0.5)", "conduction_bottom_at": "zone-boundary point k = (0.5, 0.5, −0.5)", "least_direct_gap_eV": 2.67, "band_gap_with_spin_orbit_eV": null}, "ground_state": {"method": "r²SCAN+rVV10", "program": "dft", "energy_above_hull_meV_per_atom": 24, "band_gap_eV": 0.27, "band_gap_with_spin_orbit_eV": 0.26, "magnetic_order": "ferromagnetic", "kind_of_order_is_decided_in_this_method": false}, "notes_on_the_results": {"notes": ["Both edges belong to the majority spin.", "HSE06 with spin–orbit coupling isn't set up here for magnets. The change that the coupling makes in r²SCAN+rVV10 would leave a gap of 2.66 eV, but what it does to this partly filled shell there needn't hold in HSE06.", "The remaining notes are on the crystal's structure and ground state.", "The magnetic order is undecided, since an order that lay near or below parallel spins in rougher runs has no final run on this structure.", "A distortion to a lower symmetry strains the crystal by up to 0.2%, which is averaged out in the structure that is given."]}, "run_times": {"this_property": ["HSE06 single point with band energies, with its SCF unconverged (11 atoms, 3×3×3 k-mesh, bands at 9 k-points, spin-polarised): 61 s on 16 vCPUs (Intel Xeon).", "HSE06 single point with band energies, 2 runs (11 atoms, 3×3×3 k-mesh, bands at 9 k-points, spin-polarised): 30 to 34 min each on 16 vCPUs (Intel Xeon).", "PBEsol+U single point, with its SCF unconverged, 2 runs (11 atoms, 8 k-points, spin-polarised): 3.0 to 5.5 min each on 4 vCPUs (Intel Xeon).", "PBEsol+U single point, 2 runs (11 atoms, 8 k-points, spin-polarised): 15 s to 5.1 min each on 4 vCPUs (Intel Xeon).", "PBEsol+U search for the lowest filling of the orbitals (11 atoms, 8 k-points, spin-polarised, light settings): 1.9 min on 4 vCPUs (Intel Xeon).", "Together these used 18 vCPU-hours."]}}